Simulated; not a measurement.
{"formula": "Tl5GaI6", "space_group": "C2/m", "property": "electric field gradients and quadrupole couplings", "method": {"name": "r²SCAN+rVV10", "program": "dft", "known_error": "In our tests on 74 crystals, 83 quadrupole couplings of various elements lay typically 10% from the measured ones, and within 25% four times in five, though small ones can be far off."}, "notes": ["The gradients are for atoms at rest. Vzz is the tensor's principal value of largest size. A coupling is the size of eQVzz/h, for the isotope's tabulated quadrupole moment Q (Stone, IAEA, INDC(NDS)-0833, 2021). A site's number counts its element's sites in the structure's order.", "Spin–orbit coupling is left out, which can move the gradients at and beside Tl and I. In our tests it moved some heavy elements' by next to nothing, and Bi's in Bi₂Se₃ by over half.", "We haven't compared a gradient at Tl1, Tl2 and Tl3 with measurement, so the known error doesn't cover it.", "The remaining notes are on the crystal's structure and ground state.", "Without spin–orbit coupling, the gap in r²SCAN+rVV10 of a halide of Tl or Pb is typically about 10% too narrow.", "With spin–orbit coupling a gap in r²SCAN+rVV10 is usually too narrow, so it needn't be nearer the real one than the gap without."], "caution": "Some of these results are doubtful; see the notes after them.", "structure": {"cell": {"a": 8.45, "b": 14.548, "c": 8.419, "beta": 109.35}, "sites": [["Tl", "2a", 0, 0, 0], ["Tl", "4g", 0, 0.3268, 0], ["Tl", "4h", 0, 0.1637, 0.5], ["Ga", "2d", 0, 0.5, 0.5], ["I", "4i", 0.2646, 0, 0.7512], ["I", "8j", 0.2387, 0.3397, 0.7393]], "relaxed_in": "r²SCAN+rVV10", "starting_structure": "a calculated one from the Alexandria database"}, "values": {"sites": {"Tl1": {"Vzz_1e21_V_per_m2": -2.99, "asymmetry": 0.84}, "Tl2": {"Vzz_1e21_V_per_m2": -1.55, "asymmetry": 0.49}, "Tl3": {"Vzz_1e21_V_per_m2": -1.16, "asymmetry": 0.96}, "Ga": {"Vzz_1e21_V_per_m2": 0.56, "asymmetry": 0.0, "isotope": "69Ga", "quadrupole_coupling_size_MHz": 2.33, "highest_NQR_line_MHz": 1.16}, "I1": {"Vzz_1e21_V_per_m2": 1.33, "asymmetry": 0.73, "Vzz_axis": "along its bonds to Ga and Tl", "isotope": "127I", "quadrupole_coupling_size_MHz": 22.1, "highest_NQR_line_MHz": 6.12}, "I2": {"Vzz_1e21_V_per_m2": 1.88, "asymmetry": 0.71, "Vzz_axis": "along its bonds to Ga and Tl", "isotope": "127I", "quadrupole_coupling_size_MHz": 31.3, "highest_NQR_line_MHz": 8.69}}}, "ground_state": {"method": "r²SCAN+rVV10", "program": "dft", "energy_above_hull_meV_per_atom": 50, "magnetic_order": "none"}, "notes_on_the_results": {"notes": ["By Löwdin's projections, I1's p orbital along the axis of Vzz holds 1.74 electrons, and the two across it 1.74 each on average; I2's p orbital along the axis of Vzz holds 1.73 electrons, and the two across it 1.74 each on average. These counts move charge from anions to cations, so they compare only between sites with like neighbours, and to about 0.03 electron. In our tests an imbalance of under 0.2 electron followed the gradient poorly.", "Where the asymmetry is near 1, Vzz's sign and axis say little."]}, "run_times": {"this_property": ["r²SCAN+rVV10 single point with electric field gradients (12 atoms, 84 k-points): 23 s on 16 vCPUs (Intel Xeon).", "r²SCAN+rVV10 single point (12 atoms, 84 k-points): 31 s on 16 vCPUs (Intel Xeon).", "Together these used 14 vCPU-minutes."]}}